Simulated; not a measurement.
{"material": "amorphous Hf₀.₅Mg₀.₅O₀.₉₁N₀.₃₉ on 4H-SiC", "family": "amorphous insulators on GaN and silicon carbide", "design": {"channel": "4H-SiC", "host": "Hf", "guest": "Mg", "share": 0.5, "nitrogen": 0.3}, "what": "one periodic stack of amorphous Hf₀.₅Mg₀.₅O₀.₉₁N₀.₃₉ and 4H-SiC(0001), with two interfaces", "formula": "Hf24Mg24C120H24N22O51Si120", "method": "Quenched from the melt with the learned potential PET-MAD, and partly relaxed in r²SCAN with the channel's inner planes held. The barriers use this stack's line-up, HSE06 edges for the channel, and dielectric-dependent PBE0 edges for the vibrating glass. The channel is two mirrored halves, whose backs are capped with hydrogen and face each other across a gap.", "check_against_measurements": {"summary": "Barriers for holes were compared with 18 photoemission values from three groups, mostly of simple oxides on GaN. A change of insulator within one group's values was 0.63 eV off, against 1.03 eV for predicting no change, but among the metal oxides alone it was hardly better than predicting no change. Barriers for electrons failed the same check (1.6 eV off, no better than no change), and oxynitrides, the interface's own dipole and the other properties are unchecked.", "properties": {"barrier for holes": {"bar": "missed, with an error in a change of 0.63 eV, where 0.5 was allowed and predicting no change gives 1.03", "least_change_taken_as_resolved": "0.65 eV"}}, "failed": {"barrier for electrons": "an error in a change of 1.63 eV, against a bar of 0.50 and 1.60 for predicting no change"}}, "known_limit": "Against 12 measured cases on GaN and SiC, ten of this method's conduction edges were within about 0.8 eV, as often high as low. MgO's was about 3 eV too low, and that of an oxide of Al and Ti 1.5 eV too high. So a change in the barrier for electrons between insulators was no better than predicting none.", "caveats": ["By our own rule, a cell is partly crystallised if its cations' strongest Bragg peak is over half a perfect crystal's. Glassy ones have 0.15 to 0.4 of it, and some lie between.", "The hybrid's gaps of these glasses can miss those of real films by about 2 eV either way. Silica's is 9.9 eV against a measured 8.9 (Afanas'ev and Stesmans, 2000), and MgO's barriers on GaN are 2.3 eV for holes and 0.1 for electrons, against a measured 1.2 and 2.8 (Supardan and colleagues, 2019)."], "why_null": "On GaN, this method put the conduction edge about 3 eV too low for MgO, and 1.5 eV too high for an oxide of Al and Ti, so it gives no barrier for electrons for insulators like those.", "against_photoemission": "This very pair wasn't compared. In the check's Al₂Hf₂O₇ on 4H-SiC, the insulator's conduction edge over the channel's valence edge is 0.24 eV below one group's measured value, and the barrier for holes is 1.01 eV above one group's measured value. In the check's HfO₂ on 4H-SiC, the insulator's conduction edge over the channel's valence edge is 0.23 eV above one group's measured value, and the barrier for holes is 0.57 eV above one group's measured value. Nitrogen moves the valence edge, and this design may miss by another amount.", "quench_ps": 13.8, "partly_crystallised": false, "strongest_bragg_peak_of_the_cations": 0.275, "barriers_ev": {"electrons": null, "holes": 1.458}, "r2scan_gap_at_one_k_point_ev": 2.129, "largest_force_left_ev_angstrom": 0.042, "structure_from_learned_potential": {"lattice_angstrom": [[9.228, 5.328, 0.0], [-9.228, 5.328, 0.0], [0.0, 0.0, 46.272]], "sites_fractional": [["Si", 0.0004, 0.5025, 0.5919], ["Si", 0.1692, 0.8359, 0.5941], ["Si", 0.9973, 0.0024, 0.5921], ["Si", 0.1696, 0.3353, 0.5932], ["Si", 0.3341, 0.6693, 0.5934], ["Si", 0.331, 0.168, 0.594], ["Si", 0.4985, 0.5005, 0.5919], ["Si", 0.6646, 0.8349, 0.5924], ["Si", 0.5017, 0.0045, 0.5935], ["Si", 0.667, 0.3313, 0.591], ["Si", 0.8346, 0.6682, 0.5907], ["Si", 0.8328, 0.167, 0.5919], ["C", 0.1666, 0.6693, 0.5793], ["C", 0.3325, 0.0024, 0.5798], ["C", 0.1667, 0.168, 0.5788], ["C", 0.3346, 0.5023, 0.5788], ["C", 0.4996, 0.8356, 0.579], ["C", 0.4992, 0.3332, 0.5795], ["C", 0.6666, 0.6673, 0.5788], ["C", 0.8309, 0.9999, 0.5782], ["C", 0.6672, 0.1675, 0.5781], ["C", 0.8332, 0.5009, 0.5784], ["C", 0.0018, 0.8348, 0.5793], ["C", 0.0017, 0.336, 0.5789], ["Si", 0.1669, 0.6675, 0.5382], ["Si", 0.3327, 0.0002, 0.5386], ["Si", 0.1668, 0.1669, 0.5382], ["Si", 0.3334, 0.5004, 0.5381], ["Si", 0.4999, 0.8338, 0.5383], ["Si", 0.4991, 0.3327, 0.5381], ["Si", 0.6664, 0.6669, 0.5377], ["Si", 0.8326, 1.0, 0.5378], ["Si", 0.6665, 0.1663, 0.5377], ["Si", 0.8335, 0.5001, 0.5375], ["Si", 0.001, 0.8338, 0.538], ["Si", 0.0007, 0.3339, 0.5381], ["C", 0.1667, 0.5, 0.5243], ["C", 0.3333, 0.8333, 0.5243], ["C", 0.1667, 1.0, 0.5243], ["C", 0.3333, 0.3333, 0.5243], ["C", 0.5, 0.6667, 0.5243], ["C", 0.5, 0.1667, 0.5243], ["C", 0.6667, 0.5, 0.5243], ["C", 0.8333, 0.8333, 0.5243], ["C", 0.6667, 1.0, 0.5243], ["C", 0.8333, 0.3333, 0.5243], ["C", 0.0, 0.6667, 0.5243], ["C", 0.0, 0.1667, 0.5243], ["Si", 0.1667, 0.5, 0.4834], ["Si", 0.3333, 0.8333, 0.4834], ["Si", 0.1667, 1.0, 0.4834], ["Si", 0.3333, 0.3333, 0.4834], ["Si", 0.5, 0.6667, 0.4834], ["Si", 0.5, 0.1667, 0.4834], ["Si", 0.6667, 0.5, 0.4834], ["Si", 0.8333, 0.8333, 0.4834], ["Si", 0.6667, 1.0, 0.4834], ["Si", 0.8333, 0.3333, 0.4834], ["Si", 0.0, 0.6667, 0.4834], ["Si", 0.0, 0.1667, 0.4834], ["C", 0.1667, 0.6667, 0.4698], ["C", 0.3333, 0.0, 0.4698], ["C", 0.1667, 0.1667, 0.4698], ["C", 0.3333, 0.5, 0.4698], ["C", 0.5, 0.8333, 0.4698], ["C", 0.5, 0.3333, 0.4698], ["C", 0.6667, 0.6667, 0.4698], ["C", 0.8333, 0.0, 0.4698], ["C", 0.6667, 0.1667, 0.4698], ["C", 0.8333, 0.5, 0.4698], ["C", 0.0, 0.8333, 0.4698], ["C", 0.0, 0.3333, 0.4698], ["Si", 0.1667, 0.6667, 0.429], ["Si", 0.3333, 0.0, 0.429], ["Si", 0.1667, 0.1667, 0.429], ["Si", 0.3333, 0.5, 0.429], ["Si", 0.5, 0.8333, 0.429], ["Si", 0.5, 0.3333, 0.429], ["Si", 0.6667, 0.6667, 0.429], ["Si", 0.8333, 0.0, 0.429], ["Si", 0.6667, 0.1667, 0.429], ["Si", 0.8333, 0.5, 0.429], ["Si", 0.0, 0.8333, 0.429], ["Si", 0.0, 0.3333, 0.429], ["C", 1.0, 0.5, 0.4155], ["C", 0.1667, 0.8333, 0.4155], ["C", 0.0, 0.0, 0.4155], ["C", 0.1667, 0.3333, 0.4155], ["C", 0.3333, 0.6667, 0.4155], ["C", 0.3333, 0.1667, 0.4155], ["C", 0.5, 0.5, 0.4155], ["C", 0.6667, 0.8333, 0.4155], ["C", 0.5, 1.0, 0.4155], ["C", 0.6667, 0.3333, 0.4155], ["C", 0.8333, 0.6667, 0.4155], ["C", 0.8333, 0.1667, 0.4155], ["Si", 1.0, 0.5, 0.3746], ["Si", 0.1667, 0.8333, 0.3746], ["Si", 0.0, 0.0, 0.3746], ["Si", 0.1667, 0.3333, 0.3746], ["Si", 0.3333, 0.6667, 0.3746], ["Si", 0.3333, 0.1667, 0.3746], ["Si", 0.5, 0.5, 0.3746], ["Si", 0.6667, 0.8333, 0.3746], ["Si", 0.5, 1.0, 0.3746], ["Si", 0.6667, 0.3333, 0.3746], ["Si", 0.8333, 0.6667, 0.3746], ["Si", 0.8333, 0.1667, 0.3746], ["C", 0.1667, 0.6667, 0.361], ["C", 0.3333, 0.0, 0.361], ["C", 0.1667, 0.1667, 0.361], ["C", 0.3333, 0.5, 0.361], ["C", 0.5, 0.8333, 0.361], ["C", 0.5, 0.3333, 0.361], ["C", 0.6667, 0.6667, 0.361], ["C", 0.8333, 0.0, 0.361], ["C", 0.6667, 0.1667, 0.361], ["C", 0.8333, 0.5, 0.361], ["C", 0.0, 0.8333, 0.361], ["C", 0.0, 0.3333, 0.361], ["H", 0.1667, 0.6667, 0.3378], ["H", 0.3333, 0.0, 0.3378], ["H", 0.1667, 0.1667, 0.3378], ["H", 0.3333, 0.5, 0.3378], ["H", 0.5, 0.8333, 0.3378], ["H", 0.5, 0.3333, 0.3378], ["H", 0.6667, 0.6667, 0.3378], ["H", 0.8333, 0.0, 0.3378], ["H", 0.6667, 0.1667, 0.3378], ["H", 0.8333, 0.5, 0.3378], ["H", 0.0, 0.8333, 0.3378], ["H", 0.0, 0.3333, 0.3378], ["Si", 0.0002, 0.5021, 1.0], ["Si", 0.1632, 0.8364, 0.9983], ["Si", 0.9946, 0.004, 0.9991], ["Si", 0.1662, 0.3366, 0.9999], ["Si", 0.3325, 0.67, 0.0006], ["Si", 0.333, 0.1682, 0.9999], ["Si", 0.4968, 0.4998, 0.0002], ["Si", 0.6615, 0.8335, 0.0008], ["Si", 0.4982, 0.9993, 0.9982], ["Si", 0.6646, 0.3339, 0.9988], ["Si", 0.8293, 0.6665, 0.9992], ["Si", 0.8299, 0.1701, 0.0011], ["C", 0.1651, 0.67, 0.0129], ["C", 0.3315, 0.9998, 0.0124], ["C", 0.1643, 0.1688, 0.0129], ["C", 0.3306, 0.5019, 0.0134], ["C", 0.4965, 0.8346, 0.0141], ["C", 0.4987, 0.334, 0.0137], ["C", 0.6641, 0.6668, 0.0138], ["C", 0.83, 0.0026, 0.0136], ["C", 0.6631, 0.1668, 0.0134], ["C", 0.8331, 0.5012, 0.0129], ["C", 0.9971, 0.8362, 0.0126], ["C", 0.9996, 0.3354, 0.0133], ["Si", 0.1664, 0.6678, 0.0542], ["Si", 0.3331, 0.9997, 0.0538], ["Si", 0.1662, 0.167, 0.0541], ["Si", 0.333, 0.5002, 0.0544], ["Si", 0.4993, 0.8338, 0.0545], ["Si", 0.5001, 0.3333, 0.0542], ["Si", 0.6664, 0.6664, 0.0543], ["Si", 0.8329, 0.0004, 0.0545], ["Si", 0.6655, 0.1663, 0.0542], ["Si", 0.8332, 0.5003, 0.054], ["Si", 0.9996, 0.834, 0.0538], ["Si", 0.0, 0.3337, 0.0545], ["C", 0.1667, 0.5, 0.0679], ["C", 0.3333, 0.8333, 0.0679], ["C", 0.1667, 1.0, 0.0679], ["C", 0.3333, 0.3333, 0.0679], ["C", 0.5, 0.6667, 0.0679], ["C", 0.5, 0.1667, 0.0679], ["C", 0.6667, 0.5, 0.0679], ["C", 0.8333, 0.8333, 0.0679], ["C", 0.6667, 1.0, 0.0679], ["C", 0.8333, 0.3333, 0.0679], ["C", 0.0, 0.6667, 0.0679], ["C", 0.0, 0.1667, 0.0679], ["Si", 0.1667, 0.5, 0.1088], ["Si", 0.3333, 0.8333, 0.1088], ["Si", 0.1667, 1.0, 0.1088], ["Si", 0.3333, 0.3333, 0.1088], ["Si", 0.5, 0.6667, 0.1088], ["Si", 0.5, 0.1667, 0.1088], ["Si", 0.6667, 0.5, 0.1088], ["Si", 0.8333, 0.8333, 0.1088], ["Si", 0.6667, 1.0, 0.1088], ["Si", 0.8333, 0.3333, 0.1088], ["Si", 0.0, 0.6667, 0.1088], ["Si", 0.0, 0.1667, 0.1088], ["C", 0.1667, 0.6667, 0.1225], ["C", 0.3333, 0.0, 0.1225], ["C", 0.1667, 0.1667, 0.1225], ["C", 0.3333, 0.5, 0.1225], ["C", 0.5, 0.8333, 0.1225], ["C", 0.5, 0.3333, 0.1225], ["C", 0.6667, 0.6667, 0.1225], ["C", 0.8333, 0.0, 0.1225], ["C", 0.6667, 0.1667, 0.1225], ["C", 0.8333, 0.5, 0.1225], ["C", 0.0, 0.8333, 0.1225], ["C", 0.0, 0.3333, 0.1225], ["Si", 0.1667, 0.6667, 0.1633], ["Si", 0.3333, 0.0, 0.1633], ["Si", 0.1667, 0.1667, 0.1633], ["Si", 0.3333, 0.5, 0.1633], ["Si", 0.5, 0.8333, 0.1633], ["Si", 0.5, 0.3333, 0.1633], ["Si", 0.6667, 0.6667, 0.1633], ["Si", 0.8333, 0.0, 0.1633], ["Si", 0.6667, 0.1667, 0.1633], ["Si", 0.8333, 0.5, 0.1633], ["Si", 0.0, 0.8333, 0.1633], ["Si", 0.0, 0.3333, 0.1633], ["C", 1.0, 0.5, 0.1767], ["C", 0.1667, 0.8333, 0.1767], ["C", 0.0, 0.0, 0.1767], ["C", 0.1667, 0.3333, 0.1767], ["C", 0.3333, 0.6667, 0.1767], ["C", 0.3333, 0.1667, 0.1767], ["C", 0.5, 0.5, 0.1767], ["C", 0.6667, 0.8333, 0.1767], ["C", 0.5, 1.0, 0.1767], ["C", 0.6667, 0.3333, 0.1767], ["C", 0.8333, 0.6667, 0.1767], ["C", 0.8333, 0.1667, 0.1767], ["Si", 1.0, 0.5, 0.2177], ["Si", 0.1667, 0.8333, 0.2177], ["Si", 0.0, 0.0, 0.2177], ["Si", 0.1667, 0.3333, 0.2177], ["Si", 0.3333, 0.6667, 0.2177], ["Si", 0.3333, 0.1667, 0.2177], ["Si", 0.5, 0.5, 0.2177], ["Si", 0.6667, 0.8333, 0.2177], ["Si", 0.5, 1.0, 0.2177], ["Si", 0.6667, 0.3333, 0.2177], ["Si", 0.8333, 0.6667, 0.2177], ["Si", 0.8333, 0.1667, 0.2177], ["C", 0.1667, 0.6667, 0.2313], ["C", 0.3333, 0.0, 0.2313], ["C", 0.1667, 0.1667, 0.2313], ["C", 0.3333, 0.5, 0.2313], ["C", 0.5, 0.8333, 0.2313], ["C", 0.5, 0.3333, 0.2313], ["C", 0.6667, 0.6667, 0.2313], ["C", 0.8333, 0.0, 0.2313], ["C", 0.6667, 0.1667, 0.2313], ["C", 0.8333, 0.5, 0.2313], ["C", 0.0, 0.8333, 0.2313], ["C", 0.0, 0.3333, 0.2313], ["H", 0.1667, 0.6667, 0.2544], ["H", 0.3333, 0.0, 0.2544], ["H", 0.1667, 0.1667, 0.2544], ["H", 0.3333, 0.5, 0.2544], ["H", 0.5, 0.8333, 0.2544], ["H", 0.5, 0.3333, 0.2544], ["H", 0.6667, 0.6667, 0.2544], ["H", 0.8333, 0.0, 0.2544], ["H", 0.6667, 0.1667, 0.2544], ["H", 0.8333, 0.5, 0.2544], ["H", 0.0, 0.8333, 0.2544], ["H", 0.0, 0.3333, 0.2544], ["Hf", 0.405, 0.21, 0.8219], ["Mg", 0.9533, 0.2387, 0.7115], ["O", 0.3435, 0.8922, 0.7884], ["N", 0.4781, 0.1862, 0.777], ["O", 0.5014, 0.4975, 0.6283], ["N", 0.9842, 0.0118, 0.9611], ["O", 0.4862, 0.4885, 0.9651], ["N", 0.843, 0.0142, 0.7174], ["O", 0.1662, 0.3451, 0.9628], ["O", 0.6587, 0.7791, 0.9081], ["N", 0.6647, 0.3301, 0.9622], ["Hf", 0.5037, 0.8242, 0.9368], ["O", 0.1733, 0.4169, 0.8524], ["Mg", 0.277, 0.8953, 0.8315], ["N", 0.9841, 0.9949, 0.6285], ["N", 0.654, 0.8305, 0.9644], ["Mg", 0.4793, 0.603, 0.7583], ["O", 0.821, 0.5081, 0.6804], ["O", 0.6623, 0.8207, 0.628], ["O", 0.0839, 0.6226, 0.9077], ["O", 0.0102, 0.0851, 0.8584], ["O", 0.1831, 0.5201, 0.7942], ["Hf", 0.6476, 0.3938, 0.7728], ["O", 0.3247, 0.5081, 0.6786], ["O", 0.4824, 0.92, 0.8981], ["Mg", 0.9974, 0.4311, 0.8749], ["O", 0.322, 0.1645, 0.9648], ["Hf", 0.8128, 0.8242, 0.9422], ["Mg", 0.8086, 0.4145, 0.8282], ["N", 0.3738, 0.2743, 0.8614], ["Mg", 0.8324, 0.9865, 0.7648], ["Mg", 0.9693, 0.5383, 0.7185], ["Hf", 0.627, 0.0853, 0.8704], ["O", 0.9933, 0.5057, 0.6284], ["O", 0.5204, 0.448, 0.7492], ["Mg", 0.3254, 0.0827, 0.8878], ["O", 0.6451, 0.7165, 0.7308], ["O", 0.642, 0.9874, 0.7606], ["Hf", 0.8345, 0.8271, 0.6519], ["Mg", 0.2857, 0.7632, 0.8857], ["N", 0.5132, 0.3765, 0.6847], ["N", 0.5033, 0.9922, 0.9606], ["O", 0.7819, 0.5502, 0.8958], ["O", 0.3521, 0.6407, 0.91], ["O", 0.9728, 0.5782, 0.8483], ["O", 0.1897, 0.8792, 0.8728], ["Hf", 0.245, 0.6971, 0.769], ["O", 0.7684, 0.2916, 0.7913], ["O", 0.8343, 0.6648, 0.6278], ["N", 0.3275, 0.6671, 0.63], ["O", 0.7824, 0.2981, 0.8627], ["Mg", 0.2599, 0.0195, 0.7708], ["N", 0.1768, 0.339, 0.63], ["Hf", 0.3299, 0.5797, 0.8295], ["Mg", 0.499, 0.605, 0.8932], ["Mg", 0.3094, 0.6567, 0.7025], ["Mg", 0.4985, 0.674, 0.6534], ["O", 0.5034, 0.0135, 0.6279], ["N", 0.4985, 0.0905, 0.8346], ["Mg", 0.8277, 0.3199, 0.6494], ["Mg", 0.9399, 0.7544, 0.7611], ["O", 0.969, 0.1423, 0.7915], ["O", 0.4988, 0.4394, 0.9111], ["O", 0.9743, 0.3182, 0.6739], ["Hf", 0.6553, 0.4739, 0.653], ["O", 0.1511, 0.8352, 0.9623], ["Mg", 0.9881, 0.3348, 0.7792], ["N", 0.795, 0.0798, 0.9086], ["O", 0.3144, 0.739, 0.8439], ["N", 0.6464, 0.4632, 0.8141], ["N", 0.55, 0.1954, 0.9012], ["N", 0.2018, 0.0427, 0.8126], ["O", 0.1729, 0.8388, 0.6308], ["O", 0.1347, 0.6307, 0.6841], ["O", 0.4876, 0.8273, 0.6841], ["O", 0.4959, 0.6463, 0.7986], ["Hf", 0.9674, 0.171, 0.9363], ["O", 0.6779, 0.336, 0.6269], ["Hf", 0.1784, 0.2583, 0.8763], ["Mg", 0.6474, 0.4895, 0.9437], ["O", 0.8362, 0.1889, 0.9646], ["Hf", 0.5916, 0.375, 0.8816], ["Hf", 0.9944, 0.004, 0.8161], ["O", 0.7006, 0.9643, 0.85], ["Hf", 0.9617, 0.7149, 0.8762], ["N", 0.0907, 0.3443, 0.9076], ["Hf", 0.0254, 0.9938, 0.7094], ["Hf", 0.1605, 0.4976, 0.6524], ["Hf", 0.6751, 0.6707, 0.8199], ["Hf", 0.6051, 0.8735, 0.7214], ["O", 0.0196, 0.5101, 0.9639], ["N", 0.8246, 0.6634, 0.9616], ["N", 0.3917, 0.7147, 0.7408], ["Mg", 0.9958, 0.1728, 0.6491], ["O", 0.2072, 0.1533, 0.912], ["O", 0.9466, 0.8637, 0.9058], ["Mg", 0.3713, 0.8547, 0.6497], ["N", 0.9898, 0.8414, 0.68], ["Mg", 0.9939, 0.6579, 0.9438], ["Mg", 0.1602, 0.0085, 0.9441], ["Mg", 0.1542, 0.0012, 0.6502], ["Hf", 0.8133, 0.9351, 0.8804], ["Hf", 0.5728, 0.0766, 0.7912], ["O", 0.0799, 0.6917, 0.7507], ["O", 0.8355, 0.171, 0.6268], ["Hf", 0.6473, 0.1695, 0.9389], ["O", 0.7963, 0.5427, 0.7418], ["N", 0.8401, 0.8244, 0.792], ["Mg", 0.3413, 0.3237, 0.9416], ["N", 0.1513, 0.1608, 0.6831], ["O", 0.3238, 0.1734, 0.6301], ["O", 0.662, 0.6606, 0.6748], ["O", 0.8461, 0.7862, 0.8512], ["O", 0.0867, 0.9585, 0.7479], ["Hf", 0.1718, 0.5188, 0.9345], ["Mg", 0.0089, 0.6753, 0.6588], ["Hf", 0.3207, 0.3207, 0.6621], ["O", 0.3328, 0.6709, 0.9641], ["O", 0.5142, 0.6101, 0.8521], ["O", 0.9872, 0.3836, 0.739], ["Hf", 0.6473, 0.5416, 0.713]]}, "structure_after_r2scan": {"lattice_angstrom": [[9.228, 5.328, 0.0], [-9.228, 5.328, 0.0], [0.0, 0.0, 46.272]], "sites_fractional": [["Si", 0.0015, 0.5006, 0.5921], ["Si", 0.1706, 0.833, 0.5939], ["Si", 0.9978, 0.0001, 0.5922], ["Si", 0.1705, 0.3331, 0.593], ["Si", 0.3356, 0.6674, 0.5936], ["Si", 0.3322, 0.1659, 0.5936], ["Si", 0.4993, 0.4988, 0.5914], ["Si", 0.6664, 0.8333, 0.5926], ["Si", 0.5031, 0.0031, 0.5936], ["Si", 0.6684, 0.3292, 0.5906], ["Si", 0.8356, 0.667, 0.5906], ["Si", 0.833, 0.1655, 0.592], ["C", 0.1679, 0.6669, 0.5794], ["C", 0.3339, 0.0007, 0.5798], ["C", 0.1673, 0.1659, 0.5789], ["C", 0.3352, 0.5007, 0.5787], ["C", 0.5011, 0.8342, 0.5793], ["C", 0.5004, 0.3317, 0.5794], ["C", 0.6675, 0.666, 0.5788], ["C", 0.8317, 0.9988, 0.5784], ["C", 0.6679, 0.1657, 0.5779], ["C", 0.8346, 0.4998, 0.5786], ["C", 0.003, 0.8334, 0.5793], ["C", 0.0022, 0.3342, 0.5791], ["Si", 0.1671, 0.6669, 0.5383], ["Si", 0.333, 0.9999, 0.5386], ["Si", 0.1668, 0.1665, 0.5382], ["Si", 0.3335, 0.5002, 0.538], ["Si", 0.5002, 0.8335, 0.5384], ["Si", 0.4993, 0.3323, 0.538], ["Si", 0.6665, 0.6667, 0.5378], ["Si", 0.8326, 0.9998, 0.5379], ["Si", 0.6666, 0.1658, 0.5376], ["Si", 0.8339, 0.5, 0.5375], ["Si", 0.0012, 0.8336, 0.5381], ["Si", 0.0007, 0.3336, 0.5382], ["C", 0.1667, 0.5, 0.5243], ["C", 0.3333, 0.8333, 0.5243], ["C", 0.1667, 1.0, 0.5243], ["C", 0.3333, 0.3333, 0.5243], ["C", 0.5, 0.6667, 0.5243], ["C", 0.5, 0.1667, 0.5243], ["C", 0.6667, 0.5, 0.5243], ["C", 0.8333, 0.8333, 0.5243], ["C", 0.6667, 1.0, 0.5243], ["C", 0.8333, 0.3333, 0.5243], ["C", 0.0, 0.6667, 0.5243], ["C", 0.0, 0.1667, 0.5243], ["Si", 0.1667, 0.5, 0.4834], ["Si", 0.3333, 0.8333, 0.4834], ["Si", 0.1667, 1.0, 0.4834], ["Si", 0.3333, 0.3333, 0.4834], ["Si", 0.5, 0.6667, 0.4834], ["Si", 0.5, 0.1667, 0.4834], ["Si", 0.6667, 0.5, 0.4834], ["Si", 0.8333, 0.8333, 0.4834], ["Si", 0.6667, 1.0, 0.4834], ["Si", 0.8333, 0.3333, 0.4834], ["Si", 0.0, 0.6667, 0.4834], ["Si", 0.0, 0.1667, 0.4834], ["C", 0.1667, 0.6667, 0.4698], ["C", 0.3333, 0.0, 0.4698], ["C", 0.1667, 0.1667, 0.4698], ["C", 0.3333, 0.5, 0.4698], ["C", 0.5, 0.8333, 0.4698], ["C", 0.5, 0.3333, 0.4698], ["C", 0.6667, 0.6667, 0.4698], ["C", 0.8333, 0.0, 0.4698], ["C", 0.6667, 0.1667, 0.4698], ["C", 0.8333, 0.5, 0.4698], ["C", 0.0, 0.8333, 0.4698], ["C", 0.0, 0.3333, 0.4698], ["Si", 0.1667, 0.6667, 0.429], ["Si", 0.3333, 0.0, 0.429], ["Si", 0.1667, 0.1667, 0.429], ["Si", 0.3333, 0.5, 0.429], ["Si", 0.5, 0.8333, 0.429], ["Si", 0.5, 0.3333, 0.429], ["Si", 0.6667, 0.6667, 0.429], ["Si", 0.8333, 0.0, 0.429], ["Si", 0.6667, 0.1667, 0.429], ["Si", 0.8333, 0.5, 0.429], ["Si", 0.0, 0.8333, 0.429], ["Si", 0.0, 0.3333, 0.429], ["C", 1.0, 0.5, 0.4155], ["C", 0.1667, 0.8333, 0.4155], ["C", 0.0, 0.0, 0.4155], ["C", 0.1667, 0.3333, 0.4155], ["C", 0.3333, 0.6667, 0.4155], ["C", 0.3333, 0.1667, 0.4155], ["C", 0.5, 0.5, 0.4155], ["C", 0.6667, 0.8333, 0.4155], ["C", 0.5, 1.0, 0.4155], ["C", 0.6667, 0.3333, 0.4155], ["C", 0.8333, 0.6667, 0.4155], ["C", 0.8333, 0.1667, 0.4155], ["Si", 1.0, 0.5, 0.3746], ["Si", 0.1667, 0.8333, 0.3746], ["Si", 0.0, 0.0, 0.3746], ["Si", 0.1667, 0.3333, 0.3746], ["Si", 0.3333, 0.6667, 0.3746], ["Si", 0.3333, 0.1667, 0.3746], ["Si", 0.5, 0.5, 0.3746], ["Si", 0.6667, 0.8333, 0.3746], ["Si", 0.5, 1.0, 0.3746], ["Si", 0.6667, 0.3333, 0.3746], ["Si", 0.8333, 0.6667, 0.3746], ["Si", 0.8333, 0.1667, 0.3746], ["C", 0.1667, 0.6667, 0.361], ["C", 0.3333, 0.0, 0.361], ["C", 0.1667, 0.1667, 0.361], ["C", 0.3333, 0.5, 0.361], ["C", 0.5, 0.8333, 0.361], ["C", 0.5, 0.3333, 0.361], ["C", 0.6667, 0.6667, 0.361], ["C", 0.8333, 0.0, 0.361], ["C", 0.6667, 0.1667, 0.361], ["C", 0.8333, 0.5, 0.361], ["C", 0.0, 0.8333, 0.361], ["C", 0.0, 0.3333, 0.361], ["H", 0.1667, 0.6667, 0.3378], ["H", 0.3333, 0.0, 0.3378], ["H", 0.1667, 0.1667, 0.3378], ["H", 0.3333, 0.5, 0.3378], ["H", 0.5, 0.8333, 0.3378], ["H", 0.5, 0.3333, 0.3378], ["H", 0.6667, 0.6667, 0.3378], ["H", 0.8333, 0.0, 0.3378], ["H", 0.6667, 0.1667, 0.3378], ["H", 0.8333, 0.5, 0.3378], ["H", 0.0, 0.8333, 0.3378], ["H", 0.0, 0.3333, 0.3378], ["Si", 0.0017, 0.5009, 0.9992], ["Si", 0.166, 0.8338, 0.9993], ["Si", 0.9991, 0.0027, 0.9986], ["Si", 0.1667, 0.3345, 0.0007], ["Si", 0.3319, 0.6671, 0.0016], ["Si", 0.3324, 0.1653, 0.0], ["Si", 0.4948, 0.4969, 0.0005], ["Si", 0.6648, 0.8311, 0.9995], ["Si", 0.498, 0.999, 0.9992], ["Si", 0.6641, 0.3324, 0.9994], ["Si", 0.8307, 0.6645, 0.9991], ["Si", 0.8308, 0.1687, 0.0005], ["C", 0.1653, 0.6672, 0.0135], ["C", 0.3323, 0.9988, 0.0132], ["C", 0.1655, 0.1674, 0.0133], ["C", 0.3308, 0.5003, 0.0141], ["C", 0.4992, 0.8332, 0.0136], ["C", 0.4983, 0.3322, 0.0139], ["C", 0.6643, 0.6646, 0.0134], ["C", 0.8319, 0.0013, 0.0127], ["C", 0.6647, 0.166, 0.0134], ["C", 0.8341, 0.4993, 0.0127], ["C", 0.9985, 0.8345, 0.0126], ["C", 0.9991, 0.3337, 0.0131], ["Si", 0.1661, 0.6669, 0.0544], ["Si", 0.3333, 0.9996, 0.0541], ["Si", 0.1662, 0.1665, 0.0542], ["Si", 0.3329, 0.4998, 0.0548], ["Si", 0.5, 0.8334, 0.0544], ["Si", 0.4999, 0.333, 0.0544], ["Si", 0.6663, 0.6661, 0.0541], ["Si", 0.8331, 0.0001, 0.054], ["Si", 0.666, 0.1663, 0.0543], ["Si", 0.8336, 0.5, 0.0539], ["Si", 0.9996, 0.8337, 0.0538], ["Si", 0.9997, 0.3335, 0.0544], ["C", 0.1667, 0.5, 0.0679], ["C", 0.3333, 0.8333, 0.0679], ["C", 0.1667, 1.0, 0.0679], ["C", 0.3333, 0.3333, 0.0679], ["C", 0.5, 0.6667, 0.0679], ["C", 0.5, 0.1667, 0.0679], ["C", 0.6667, 0.5, 0.0679], ["C", 0.8333, 0.8333, 0.0679], ["C", 0.6667, 1.0, 0.0679], ["C", 0.8333, 0.3333, 0.0679], ["C", 0.0, 0.6667, 0.0679], ["C", 0.0, 0.1667, 0.0679], ["Si", 0.1667, 0.5, 0.1088], ["Si", 0.3333, 0.8333, 0.1088], ["Si", 0.1667, 1.0, 0.1088], ["Si", 0.3333, 0.3333, 0.1088], ["Si", 0.5, 0.6667, 0.1088], ["Si", 0.5, 0.1667, 0.1088], ["Si", 0.6667, 0.5, 0.1088], ["Si", 0.8333, 0.8333, 0.1088], ["Si", 0.6667, 1.0, 0.1088], ["Si", 0.8333, 0.3333, 0.1088], ["Si", 0.0, 0.6667, 0.1088], ["Si", 0.0, 0.1667, 0.1088], ["C", 0.1667, 0.6667, 0.1225], ["C", 0.3333, 0.0, 0.1225], ["C", 0.1667, 0.1667, 0.1225], ["C", 0.3333, 0.5, 0.1225], ["C", 0.5, 0.8333, 0.1225], ["C", 0.5, 0.3333, 0.1225], ["C", 0.6667, 0.6667, 0.1225], ["C", 0.8333, 0.0, 0.1225], ["C", 0.6667, 0.1667, 0.1225], ["C", 0.8333, 0.5, 0.1225], ["C", 0.0, 0.8333, 0.1225], ["C", 0.0, 0.3333, 0.1225], ["Si", 0.1667, 0.6667, 0.1633], ["Si", 0.3333, 0.0, 0.1633], ["Si", 0.1667, 0.1667, 0.1633], ["Si", 0.3333, 0.5, 0.1633], ["Si", 0.5, 0.8333, 0.1633], ["Si", 0.5, 0.3333, 0.1633], ["Si", 0.6667, 0.6667, 0.1633], ["Si", 0.8333, 0.0, 0.1633], ["Si", 0.6667, 0.1667, 0.1633], ["Si", 0.8333, 0.5, 0.1633], ["Si", 0.0, 0.8333, 0.1633], ["Si", 0.0, 0.3333, 0.1633], ["C", 1.0, 0.5, 0.1767], ["C", 0.1667, 0.8333, 0.1767], ["C", 0.0, 0.0, 0.1767], ["C", 0.1667, 0.3333, 0.1767], ["C", 0.3333, 0.6667, 0.1767], ["C", 0.3333, 0.1667, 0.1767], ["C", 0.5, 0.5, 0.1767], ["C", 0.6667, 0.8333, 0.1767], ["C", 0.5, 1.0, 0.1767], ["C", 0.6667, 0.3333, 0.1767], ["C", 0.8333, 0.6667, 0.1767], ["C", 0.8333, 0.1667, 0.1767], ["Si", 1.0, 0.5, 0.2177], ["Si", 0.1667, 0.8333, 0.2177], ["Si", 0.0, 0.0, 0.2177], ["Si", 0.1667, 0.3333, 0.2177], ["Si", 0.3333, 0.6667, 0.2177], ["Si", 0.3333, 0.1667, 0.2177], ["Si", 0.5, 0.5, 0.2177], ["Si", 0.6667, 0.8333, 0.2177], ["Si", 0.5, 1.0, 0.2177], ["Si", 0.6667, 0.3333, 0.2177], ["Si", 0.8333, 0.6667, 0.2177], ["Si", 0.8333, 0.1667, 0.2177], ["C", 0.1667, 0.6667, 0.2313], ["C", 0.3333, 0.0, 0.2313], ["C", 0.1667, 0.1667, 0.2313], ["C", 0.3333, 0.5, 0.2313], ["C", 0.5, 0.8333, 0.2313], ["C", 0.5, 0.3333, 0.2313], ["C", 0.6667, 0.6667, 0.2313], ["C", 0.8333, 0.0, 0.2313], ["C", 0.6667, 0.1667, 0.2313], ["C", 0.8333, 0.5, 0.2313], ["C", 0.0, 0.8333, 0.2313], ["C", 0.0, 0.3333, 0.2313], ["H", 0.1667, 0.6667, 0.2544], ["H", 0.3333, 0.0, 0.2544], ["H", 0.1667, 0.1667, 0.2544], ["H", 0.3333, 0.5, 0.2544], ["H", 0.5, 0.8333, 0.2544], ["H", 0.5, 0.3333, 0.2544], ["H", 0.6667, 0.6667, 0.2544], ["H", 0.8333, 0.0, 0.2544], ["H", 0.6667, 0.1667, 0.2544], ["H", 0.8333, 0.5, 0.2544], ["H", 0.0, 0.8333, 0.2544], ["H", 0.0, 0.3333, 0.2544], ["Hf", 0.4356, 0.1858, 0.8198], ["Mg", 0.0005, 0.2252, 0.7096], ["O", 0.3843, 0.865, 0.7886], ["N", 0.5168, 0.1606, 0.7764], ["O", 0.5024, 0.4952, 0.628], ["N", 0.9959, 0.0108, 0.9602], ["O", 0.4792, 0.4819, 0.9655], ["N", 0.8654, 0.9925, 0.7172], ["O", 0.1667, 0.341, 0.9642], ["O", 0.7098, 0.7615, 0.9031], ["N", 0.6599, 0.3272, 0.9625], ["Hf", 0.5018, 0.8246, 0.9405], ["O", 0.2127, 0.4066, 0.8539], ["Mg", 0.3175, 0.8735, 0.8305], ["N", 0.9858, 0.9911, 0.6289], ["N", 0.6645, 0.8269, 0.9623], ["Mg", 0.5173, 0.5785, 0.7588], ["O", 0.8203, 0.4991, 0.6787], ["O", 0.6677, 0.8171, 0.6284], ["O", 0.1011, 0.6107, 0.9066], ["O", 0.041, 0.0697, 0.8558], ["O", 0.2275, 0.4912, 0.7954], ["Hf", 0.6868, 0.3702, 0.7721], ["O", 0.3288, 0.4995, 0.6781], ["O", 0.5136, 0.9211, 0.901], ["Mg", 0.0431, 0.4209, 0.8729], ["O", 0.3203, 0.1574, 0.9651], ["Hf", 0.8298, 0.8233, 0.9399], ["Mg", 0.8472, 0.3972, 0.829], ["N", 0.3898, 0.2531, 0.8578], ["Mg", 0.8574, 0.9515, 0.7645], ["Mg", 0.0073, 0.513, 0.7214], ["Hf", 0.6667, 0.0898, 0.8709], ["O", 0.9982, 0.5027, 0.6288], ["O", 0.5589, 0.4246, 0.7491], ["Mg", 0.3587, 0.0703, 0.8859], ["O", 0.6844, 0.6984, 0.7325], ["O", 0.6702, 0.9558, 0.7615], ["Hf", 0.8396, 0.8241, 0.6527], ["Mg", 0.3237, 0.7579, 0.8848], ["N", 0.5213, 0.37, 0.6838], ["N", 0.5047, 0.9949, 0.9616], ["O", 0.7996, 0.5357, 0.8847], ["O", 0.3725, 0.6401, 0.9119], ["O", 0.0189, 0.5674, 0.847], ["O", 0.2297, 0.8676, 0.8706], ["Hf", 0.2821, 0.6674, 0.7704], ["O", 0.8065, 0.2683, 0.7912], ["O", 0.8347, 0.6635, 0.6277], ["N", 0.3321, 0.6639, 0.6305], ["O", 0.8433, 0.2723, 0.8599], ["Mg", 0.2954, 0.9866, 0.7691], ["N", 0.1784, 0.3344, 0.6301], ["Hf", 0.372, 0.5579, 0.8303], ["Mg", 0.5206, 0.6104, 0.894], ["Mg", 0.3264, 0.6479, 0.7032], ["Mg", 0.5041, 0.666, 0.6532], ["O", 0.5071, 0.0123, 0.628], ["N", 0.532, 0.0746, 0.8348], ["Mg", 0.831, 0.3189, 0.6505], ["Mg", 0.9744, 0.7291, 0.7594], ["O", 0.9988, 0.1074, 0.7907], ["O", 0.5079, 0.4354, 0.9114], ["O", 0.9778, 0.313, 0.6751], ["Hf", 0.6567, 0.4711, 0.651], ["O", 0.1619, 0.8308, 0.9638], ["Mg", 0.0241, 0.3023, 0.7795], ["N", 0.8338, 0.0635, 0.9055], ["O", 0.3634, 0.7217, 0.8448], ["N", 0.6806, 0.4372, 0.8136], ["N", 0.5871, 0.2047, 0.8979], ["N", 0.2365, 0.0122, 0.8104], ["O", 0.1754, 0.8329, 0.6304], ["O", 0.1448, 0.6215, 0.6863], ["O", 0.5037, 0.818, 0.6855], ["O", 0.5381, 0.6222, 0.7997], ["Hf", 0.9773, 0.1688, 0.9371], ["O", 0.6807, 0.3316, 0.6265], ["Hf", 0.2013, 0.2371, 0.8762], ["Mg", 0.6434, 0.489, 0.946], ["O", 0.8331, 0.1839, 0.9634], ["Hf", 0.5948, 0.3825, 0.8795], ["Hf", 0.0302, 0.971, 0.8151], ["O", 0.7148, 0.9456, 0.8486], ["Hf", 0.0021, 0.7014, 0.8755], ["N", 0.1234, 0.337, 0.9088], ["Hf", 0.049, 0.9795, 0.7096], ["Hf", 0.1661, 0.4938, 0.6524], ["Hf", 0.7162, 0.6447, 0.8199], ["Hf", 0.6322, 0.8476, 0.7214], ["O", 0.0232, 0.5101, 0.963], ["N", 0.827, 0.6605, 0.9617], ["N", 0.4227, 0.6849, 0.741], ["Mg", 0.9959, 0.1691, 0.6481], ["O", 0.2395, 0.1373, 0.9101], ["O", 0.9997, 0.8198, 0.9129], ["Mg", 0.3864, 0.8527, 0.6502], ["N", 0.0018, 0.8341, 0.6789], ["Mg", 0.0067, 0.669, 0.9421], ["Mg", 0.1684, 0.9928, 0.9421], ["Mg", 0.158, 0.9945, 0.6486], ["Hf", 0.8388, 0.9254, 0.8754], ["Hf", 0.613, 0.0549, 0.7923], ["O", 0.1189, 0.6685, 0.7529], ["O", 0.8363, 0.1701, 0.627], ["Hf", 0.649, 0.1726, 0.9398], ["O", 0.833, 0.5156, 0.7405], ["N", 0.8737, 0.7911, 0.7909], ["Mg", 0.3403, 0.314, 0.941], ["N", 0.155, 0.1588, 0.6845], ["O", 0.3252, 0.1701, 0.6299], ["O", 0.6696, 0.6559, 0.6758], ["O", 0.8967, 0.7871, 0.8492], ["O", 0.1205, 0.933, 0.746], ["Hf", 0.1824, 0.5148, 0.9348], ["Mg", 0.0161, 0.6676, 0.6598], ["Hf", 0.3243, 0.314, 0.6623], ["O", 0.3326, 0.6676, 0.9653], ["O", 0.5524, 0.5751, 0.8541], ["O", 0.037, 0.3628, 0.7397], ["Hf", 0.6772, 0.5225, 0.7117]]}, "definitions": "The barrier for holes is the channel's valence edge less the insulator's, and that for electrons is the insulator's conduction edge less the channel's. By our own rule, the glass's valence edge passes over one filled level for every 20 anions, which in oxides usually puts it 0.2 to 0.7 eV under the highest, and with nitrogen can put it further. Its conduction edge passes over up to as many empty levels that are spread over fewer than ten atoms.", "run_times": ["r²SCAN and HSE06 on the channel's crystal (8 atoms): 8 s on 16 vCPUs (Intel Xeon).", "melt, quench and vibrations of the glass with PET-MAD, 6 runs (115 atoms): 2,309 to 3,335 s each on 4 vCPUs (AMD EPYC).", "r²SCAN relaxation of the glass in the DFT code, 6 runs (115 atoms): 183 to 632 s each on 16 vCPUs (AMD EPYC, Intel Xeon).", "levels of the glass in the DFT code, once with HSE06 and twice with dielectric-dependent PBE0, 6 runs (115 atoms): 439 to 1,338 s each on 16 vCPUs (AMD EPYC, Intel Xeon).", "melt and quench of the insulator on the channel with PET-MAD, 10 runs (289 atoms): 1,549 to 2,110 s each on 16 vCPUs (AMD EPYC).", "r²SCAN relaxation of the stack in the DFT code, 10 runs (385 atoms): 324 to 652 s each on 16 vCPUs (Intel Xeon)."]}